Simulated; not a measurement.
{"formula": "UPt2Ge2", "space_group": "P4/nmm", "property": "orbital make-up of the electronic states", "method": {"name": "r²SCAN, with Löwdin's projections of the states", "program": "our DFT code", "known_error": "In our tests on 61 crystals, our DFT code and VASP agreed within 0.05 eV on a centre and 1 point on a share nine times in ten, but another choice of orbitals often changes a share by 10 to 60% of itself, and typically moves a centre by 0.1 eV, or by 0.3 for an early metal's d and 0.7 for a metal's p."}, "notes": ["Our DFT code projects the states on free atoms' orbitals, made orthogonal by Löwdin's method, and our own script averages over energy, so counts and shares are approximate.", "A shell's centre is the mean energy of the middle 80% of its filled states, over all its element's atoms, and its marks are the means around their 10% and 90% points. Its count includes its share of the bonds, so a formally empty shell has one too.", "Energies are from the Fermi level, and states are counted down to −12 eV, or −17 for U 6d, Ge 4s and Ge 4p. A shell may have gaps between its marks, so its centre is a mean and needn't be a level. Weight in a distant band can pull a mark far out, and the centre too.", "In reality the 5f states of U are much changed by spin–orbit coupling and by correlation, which are left out, so their figures are only a rough guide.", "Densities of states are of both spins, and are converged to about 5%, except beside narrow peaks and in dips. Those at the Fermi level are averaged over about 0.1 eV, so beside a steep edge they take in its tail.", "The rest of the states lies in shells that aren't named, such as most elements' outer s, or in no orbital, as between the atoms. Most metals' empty p shells aren't projected on, so their neighbours' counts and shares take in part of that weight.", "The d shell of U is wide enough to take in part of the neighbours' states, so its weight in the filled states and at the Fermi level can be too high.", "These states are calculated without spin–orbit coupling, which would split Pt 5d.", "The remaining notes are on the crystal's structure and ground state.", "A partly filled 5f shell has several states in r²SCAN, and a calculation can end in one that is up to 0.1 eV per atom above the lowest, with another gap and another ranking of the magnetic orders. In our tests, r²SCAN's volumes for metals with moments on uranium ran from 4% too small to 7% too large.", "DFT can miss strong correlation in the 5f bands of uranium, so the real states at the Fermi level may be quite different.", "r²SCAN can give a metal moments that are too large, or that the real one lacks, and can choose the wrong order."], "caution": "The crystal's structure or ground state is in some doubt; see the notes after the results.", "structure": {"origin_choice": 2, "cell": {"a": 4.388, "c": 9.754}, "sites": [["U", "2c", 0.25, 0.25, 0.2507], ["Pt", "2a", 0.75, 0.25, 0], ["Pt", "2c", 0.25, 0.25, 0.6202], ["Ge", "2b", 0.75, 0.25, 0.5], ["Ge", "2c", 0.25, 0.25, 0.8694]], "relaxed_in": "r²SCAN", "starting_structure": "a calculated one from the Materials Project"}, "values": {"filled_shells": {"U 6d": {"electrons_per_atom": 2.5, "centre_eV": -3.26, "lower_mark_eV": -9.0, "upper_mark_eV": -0.5}, "U 5f": {"electrons_per_atom": 3.0, "centre_eV": -0.71, "lower_mark_eV": -2.3, "upper_mark_eV": -0.3}, "Pt 5d": {"electrons_per_atom": 8.9, "centre_eV": -4.15, "lower_mark_eV": -6.1, "upper_mark_eV": -2.0}, "Ge 4s": {"electrons_per_atom": 1.3, "centre_eV": -9.53, "lower_mark_eV": -11.3, "upper_mark_eV": -3.2}, "Ge 4p": {"electrons_per_atom": 2.8, "centre_eV": -4.08, "lower_mark_eV": -6.9, "upper_mark_eV": -0.8}}, "states_at_the_fermi_level_per_eV_per_atom": 0.45, "mean_states_per_eV_per_atom_in_ranges_from_the_fermi_level": {"−1.5 to 0 eV": 0.81, "−0.3 to 0 eV": 0.52, "0 to 0.3 eV": 0.49, "0 to 1.5 eV": 0.79}, "shares_at_the_fermi_level_percent": {"U 5f": 29, "Pt 5d": 22, "U 6d": 21, "Ge 4p": 20, "Ge 4s": 4, "the rest": 5}, "states_at_the_fermi_level_per_eV_per_atom_of_its_element": {"U 6d": 0.47, "U 5f": 0.65, "Pt 5d": 0.25, "Ge 4s": 0.043, "Ge 4p": 0.23}}, "ground_state": {"method": "r²SCAN", "program": "our DFT code", "energy_above_hull_meV_per_atom": 12, "magnetic_order": "antiferromagnetic"}, "notes_on_the_results": {"notes": ["Within 1.5 eV of the Fermi level the density of states, per eV and atom and averaged over about 0.1 eV, is highest (1.83) at +1.05 eV. It stays above half of that from +0.88 to +1.28 eV. Within 1.5 eV of the Fermi level it is lowest (0.39) at −1.40 eV.", "The remaining notes are on the crystal's structure and ground state.", "The crystal lies 12 meV per atom above another structure of this formula, one from our own calculations in space group P2_1/c.", "The ground state's moments on uranium are the spins alone, without the orbital moments that spin–orbit coupling brings. The real moments on uranium, and their order, may be quite different, and in many such metals they vanish.", "In its magnetic order, a distortion strains the crystal by up to 0.5%, which is averaged out in the structure that is given."]}, "run_times": {"this_property": ["Our DFT code, r²SCAN single point with density of states (20 atoms, 144 k-points, 847-point k-mesh for the density of states, spin-polarised): 2.0 min on 16 vCPUs (AMD EPYC)."]}}